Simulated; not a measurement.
{"formula": "HfTiS6", "space_group": "Pm", "property": "Pockels effect", "method": {"name": "r²SCAN perturbation theory for χ⁽²⁾, the Raman tensors and the Born charges, and r²SCAN+rVV10 finite displacements for the vibrations at Γ, in a clamped cell at 0 K and at low optical frequency", "program": "The DFT code, with our own scripts for combining those by Veithen, Gonze and Ghosez's formula", "known_error": "In our tests on three crystals whose gaps in r²SCAN are under 1.5 eV, CdSe's r was 0.9 times the measured one, GaAs's 1.4 times, and CuCl's had the wrong sign."}, "notes": ["r is in Voigt's notation, with x along a, y along b and z normal to both. Symmetry gives the entries that aren't listed, and all change sign in the inverted crystal.", "Each largest value is over all polarisations of the light and directions of the field. The field's sense, which isn't given, is the one that makes r positive, and its parts' signs follow that.", "A field E changes the refractive index n by −n³rE/2.", "The electrons' and the ions' parts are given for the six largest entries only.", "The values leave out spin–orbit coupling."], "caution": "The crystal's structure or ground state is in some doubt; see the notes after the results.", "values": {"largest_r_pm_per_V": 4.46, "largest_n3r_pm_per_V": 81.6, "largest_n3r_over_the_permittivity_along_the_field_pm_per_V": 9.89, "of_the_largest_r": {"light_polarised": "at θ = 18° from z and φ = 91° from x", "field": "at θ = 28° from z and φ = −94° from x", "electrons_part_pm_per_V": 3.37, "ions_part_pm_per_V": 1.09, "clamped_permittivity_along_the_field": 8.92, "vibrations_that_give_most": [{"frequency_cm-1": 263, "part_pm_per_V": 0.61, "kinetic_energy": "58% on Ti and 42% on S"}, {"frequency_cm-1": 268, "part_pm_per_V": 0.49, "kinetic_energy": "81% on S and 19% on Hf"}, {"frequency_cm-1": 217, "part_pm_per_V": -0.33, "kinetic_energy": "71% on S and 29% on Hf"}]}, "of_the_largest_n3r": {"light_polarised": "at θ = 51° from z and φ = 86° from x", "field": "at θ = 69° from z and φ = −92° from x", "refractive_index": 2.795, "r_pm_per_V": 3.74, "electrons_part_pm_per_V": 1.83, "ions_part_pm_per_V": 1.91, "vibrations_that_give_most": [{"frequency_cm-1": 263, "part_pm_per_V": 2.0, "kinetic_energy": "58% on Ti and 42% on S"}, {"frequency_cm-1": 217, "part_pm_per_V": -1.1, "kinetic_energy": "71% on S and 29% on Hf"}]}, "of_the_largest_n3r_over_the_permittivity": {"light_polarised": "at θ = 2° from z and φ = 180° from x", "field": "at θ = 1° from z and φ = 180° from x", "refractive_index": 2.416, "r_pm_per_V": 4.44, "electrons_part_pm_per_V": 3.76, "ions_part_pm_per_V": 0.68, "clamped_permittivity_along_the_field": 6.32, "vibrations_that_give_most": [{"frequency_cm-1": 268, "part_pm_per_V": 0.61, "kinetic_energy": "81% on S and 19% on Hf"}, {"frequency_cm-1": 263, "part_pm_per_V": 0.4, "kinetic_energy": "81% on S and 19% on Hf"}]}, "r_pm_per_V": {"r33": 4.43, "r42": -3.56, "r51": -1.23, "r13": -0.92, "r23": -0.75, "r62": -0.26, "r31": -0.17, "r11": 0.17, "r53": -0.11, "r21": 0.01}, "electrons_parts_pm_per_V": {"r33": 3.76, "r42": -1.64, "r51": -1.09, "r13": -0.75, "r23": -0.95, "r62": 0.04}, "ions_parts_pm_per_V": {"r33": 0.68, "r42": -1.91, "r51": -0.14, "r13": -0.17, "r23": 0.2, "r62": -0.3}, "refractive_indices_for_light_polarised": {"along z": 2.415, "along a": 2.915, "along b": 3.177}}, "structure": {"cell": {"a": 5.057, "b": 3.504, "c": 8.9, "beta": 97.42}, "sites": [["Hf", "1a", 0, 0, 0], ["Ti", "1b", 0.4307, 0.5, 0.693], ["S", "1a", 0.1906, 0, 0.5274], ["S", "1a", 0.4762, 0, 0.8937], ["S", "1a", 0.5918, 0, 0.525], ["S", "1b", 0.2493, 0.5, 0.1775], ["S", "1b", 0.8384, 0.5, 0.1812], ["S", "1b", 0.952, 0.5, 0.7899]], "relaxed_in": "r²SCAN+rVV10", "starting_structure": "a calculated one from the Open Quantum Materials Database"}, "ground_state": {"method": "r²SCAN+rVV10", "program": "dft", "energy_above_hull_meV_per_atom": 11, "magnetic_order": "none"}, "notes_on_the_results": {"notes": ["The electrons' response keeps r²SCAN's own gap, which is about 0.9 eV on its k-mesh, though a mesh can miss the band edges. The cell is clamped, as above its acoustic resonances, so the part that a piezoelectric strain adds is left out.", "The remaining notes are on the crystal's structure and ground state.", "At its size, the gap in r²SCAN+rVV10 is typically 20 to 40% too narrow, by our tests, and can be under half the real one."]}, "run_times": {"this_property": ["r²SCAN DFPT Raman tensors and χ⁽²⁾ with their ground state (8 atoms, 105 k-points, 480-point k-mesh for the density and further k-points of its own for the field's response): 5.2 min on 16 vCPUs (AMD EPYC).", "r²SCAN+rVV10 finite-difference Γ-point phonons with their ground state (8 atoms, 150 k-points): 95 s on 16 vCPUs (AMD EPYC).", "r²SCAN DFPT permittivity and Born charges with their ground state (8 atoms, 150 k-points, 702-point k-mesh for the density and further k-points of its own for the field's response): 65 s on 16 vCPUs (AMD EPYC).", "Together these used 2.1 vCPU-hours."]}}